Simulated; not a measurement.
{"formula": "Fr2NaAmF6", "space_group": "Fm-3m", "property": "magnetic ground state among collinear orders", "method": {"name": "r²SCAN", "program": "dft", "known_error": "On compounds of Ce, Yb and the actinides in our tests, it told rightly whether a magnet has a net moment or is an antiferromagnet in 29 of 41, and gave moments to 30 of 43 that have no magnetic order."}, "notes": ["The moments are spins alone, and a site's is that within a sphere whose radius is about 0.4 of its atom's shortest bond.", "The values with spin–orbit coupling rest on a further run, with no atom moved and the spins started along c. All the others leave it out.", "Nearly all the compounds of Am and Fr from which the hull is built are copies of like elements' compounds, so a missing competing phase is likelier than usual.", "A partly filled 5f shell has several states in r²SCAN, and a calculation can end in one that is up to 0.1 eV per atom above the lowest, with another gap and another ranking of the magnetic orders. In our tests against measurement, r²SCAN bound trivalent americium too weakly, by about 0.8 eV for each Am atom, and tetravalent by 0.4. So it can make americium divalent where it really isn't.", "The moments on americium are the spins alone, without the orbital moment. In trivalent americium, the usual kind, the orbital moment cancels the spin, so americium may really have no moment.", "r²SCAN puts the filled 5f levels of americium too high and the empty ones too low, so the real gap may be much wider than r²SCAN's, as it was by 1.5 to 2 eV in our tests of three dioxides.", "With spin–orbit coupling a gap in r²SCAN is usually too narrow, so it needn't be nearer the real one than the gap without."], "caution": "Some of these results are doubtful; see the notes after them.", "structure": {"cell": {"a": 9.269}, "sites": [["Fr", "8c", 0.25, 0.25, 0.25], ["Na", "4a", 0, 0, 0], ["Am", "4b", 0.5, 0.5, 0.5], ["F", "24e", 0.2536, 0, 0]], "relaxed_in": "r²SCAN", "starting_structure": "a guess, made by putting other elements into another crystal's structure, with its cell estimated from like compounds, by learned potentials and a fit to DFT's volumes"}, "values": {"magnetic_order": "ferromagnetic", "kind_of_order_is_decided_in_this_method": false, "net_moment_μB_per_formula_unit": 6.0, "magnetisation_T": 0.35, "site_moments_μB": {"Am": 5.38}, "with_spin_orbit": {"sizes_of_spin_moments_μB": {"Am": 5.2}, "net_spin_moment_μB_per_formula_unit": 5.83}, "without_it_on_the_same_k_points": {"sizes_of_spin_moments_μB": {"Am": 5.38}, "net_spin_moment_μB_per_formula_unit": 6.0}, "list_of_orders_from_another_structure_or_filling": [{"order": "spins opposed in 2/3 of the Am–Am pairs at 6.52 Å", "energy_meV_per_magnetic_atom": -230}, {"order": "spins opposed in 1/3 of the Am–Am pairs at 6.52 Å", "energy_meV_per_magnetic_atom": -217}, {"order": "parallel spins", "energy_meV_per_magnetic_atom": 0}, {"order": "spins opposed in all of the Am–Am pairs at 6.52 Å", "energy_meV_per_magnetic_atom": 0.3}]}, "ground_state": {"method": "r²SCAN", "program": "dft", "energy_above_hull_meV_per_atom": 5}, "notes_on_the_results": {"notes": ["By their coarse meshes of k-points, the list's energies can be several meV off.", "The runs in the list of orders had another structure, spin state or filling of the orbitals than the ground state, so their energies don't measure the coupling of its spins.", "The magnetic order is undecided, since the lowest states are too close to rank with confidence. One of them has opposed spins and no net moment, and the values are for another.", "This is the lowest state found from 11 collinear starts. The list's distances and energies, per Am, are from rougher runs with fewer k-points, on one structure close to the final one. With the two compared states relaxed and with the full k-points, the best other state lies 0.1 meV per Am higher. In the list, the states at 0 and +0.3 are metals.", "Parallel spins gain 330 meV per Am on leaving the crystal's symmetry, under which the electrons share a degenerate level's orbitals equally. That comes from filling some of those orbitals rather than others, together with the distortion, and mostly from the filling if the atoms hardly move.", "Spin–orbit coupling, which the search of orders leaves out, splits an f shell's levels by itself, so the real crystal may gain nothing by distorting.", "A distortion to a lower symmetry strains the crystal by up to 0.9% and shifts atoms by up to 0.04 Å, which is averaged out in the structure that is given."]}}